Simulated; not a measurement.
{"formula": "Sr2NiCuSb2", "space_group": "P-6m2", "property": "electric field gradients and quadrupole couplings", "method": {"name": "r²SCAN+rVV10", "program": "our DFT code", "known_error": "In our tests on 74 crystals, 83 quadrupole couplings of various elements lay typically 10% from the measured ones, and within 25% four times in five, though small ones can be far off."}, "notes": ["The gradients are for atoms at rest. Vzz is the tensor's principal value of largest size. A coupling is the size of eQVzz/h, for the isotope's tabulated quadrupole moment Q (Stone, IAEA, INDC(NDS)-0833, 2021). A site's number counts its element's sites in the structure's order.", "Spin–orbit coupling is left out, which can move the gradients at and beside Sb. In our tests it moved some heavy elements' by next to nothing, and Bi's in Bi₂Se₃ by over half.", "The gradient at Ni is less sure than the known error says. In our repeats of gradients over 0.3 × 10²¹ V/m² that passed our other checks, our DFT code's and VASP's sizes differed by over a quarter at 17 of 48 sites of Ni and 12 of 44 of Ir, against 4% of all others."], "caution": "Some of these results are doubtful; see the notes after them.", "structure": {"cell": {"a": 4.389, "c": 9.119}, "sites": [["Sr", "2g", 0, 0, 0.2468], ["Ni", "1c", "1/3", "2/3", 0], ["Cu", "1f", "2/3", "1/3", 0.5], ["Sb", "1d", "1/3", "2/3", 0.5], ["Sb", "1e", "2/3", "1/3", 0]], "relaxed_in": "r²SCAN+rVV10", "starting_structure": "a calculated one from the Open Quantum Materials Database"}, "values": {"sites": {"Sr": {"Vzz_1e21_V_per_m2": -1.8, "asymmetry": 0.0, "isotope": "87Sr", "quadrupole_coupling_size_MHz": 13.3, "highest_NQR_line_MHz": 2.21}, "Ni": {"Vzz_1e21_V_per_m2": -1.07, "asymmetry": 0.0, "isotope": "61Ni", "quadrupole_coupling_size_MHz": 4.18, "highest_NQR_line_MHz": 2.09}, "Cu": {"Vzz_1e21_V_per_m2": 7.31, "asymmetry": 0.0, "Vzz_axis": "along c", "isotope": "63Cu", "quadrupole_coupling_size_MHz": 38.9, "highest_NQR_line_MHz": 19.5}, "Sb1": {"Vzz_1e21_V_per_m2": -6.86, "asymmetry": 0.0, "isotope": "121Sb", "quadrupole_coupling_size_MHz": 90.1, "highest_NQR_line_MHz": 27.0}, "Sb2": {"Vzz_1e21_V_per_m2": -4.28, "asymmetry": 0.0, "isotope": "121Sb", "quadrupole_coupling_size_MHz": 56.2, "highest_NQR_line_MHz": 16.9}}}, "ground_state": {"method": "r²SCAN+rVV10", "program": "our DFT code", "energy_above_hull_meV_per_atom": 40, "magnetic_order": "none"}, "notes_on_the_results": {"notes": ["By Löwdin's projections, Cu's d orbitals hold 9.78 electrons, and dxy + dx²−y² − (dxz + dyz)/2 − dz² is −0.05, with z along the axis of Vzz. These counts move charge from anions to cations, so they compare only between sites with like neighbours, and to about 0.03 electron. A positive imbalance makes Vzz more positive, but uneven p orbitals, which aren't counted, often outweigh it.", "At Sr, Ni, Sb1 and Sb2, a coarser mesh of k-points may change the gradient by up to a quarter, or by 0.04 × 10²¹ V/m² where it is small."]}, "run_times": {"this_property": ["Our DFT code, r²SCAN+rVV10 single point with electric field gradients (6 atoms, 3,249 k-points): 21 s on 16 vCPUs (AMD EPYC).", "Our DFT code, r²SCAN+rVV10 single point with electric field gradients (6 atoms, 1,575 k-points): 28 s on 4 vCPUs (AMD EPYC).", "Our DFT code, r²SCAN+rVV10 single point (6 atoms, 726 k-points, spin-polarised): 2.3 min on 4 vCPUs (AMD EPYC).", "Together these used 17 vCPU-minutes."]}}